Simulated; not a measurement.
{"formula": "LiBaB3S6", "space_group": "Cc", "property": "refractive index and optical absorption", "method": {"name": "r²SCAN by independent particles, moved to HSE06's gap, without excitons, local fields, phonons or spin–orbit coupling", "program": "dft", "known_error": "In our tests on 54 crystals with direct gaps over 1.2 eV, it missed the refractive index measured below the gap by 3% on average, while Abbe numbers were about a quarter too high, and absorption near the edge was often only half the measured."}, "notes": ["Local fields, which are strong in a molecule or a molecular ion, would lower the index most along its bonds, and can halve the birefringence.", "The onsets share the error of HSE06's gap. In our tests on 150 semiconductors to which it gave 1 to 4 eV, HSE06 missed the measured gap by 0.3 eV on average, and was up to about 1 eV too narrow in ionic ones.", "Coordinates of k are in the reciprocal axes of the conventional cell.", "The remaining notes are on the crystal's structure and ground state.", "The gap in r²SCAN is typically 20 to 30% too narrow, by our tests."], "values": {"refractive_index_at_long_wavelengths": 2.05, "electronic_permittivity": 4.21, "refractive_index_at_589_nm": 2.13, "refractive_index_at_589_nm_by_polarisation": {"at 14° from c": 1.85, "along b": 2.26, "at 14° from a": 2.26}, "birefringence_at_long_wavelengths": 0.354, "birefringence_at_589_nm": 0.41, "abbe_number": 18, "onset_of_direct_absorption_at_1_per_μm_eV": 3.98, "onset_above_band_gap_eV": 0.15, "onset_of_direct_absorption_at_10_per_μm_eV": 4.22, "direct_absorption_at_589_nm_per_μm": 0, "efficiency_of_an_ideal_solar_cell_0.5_μm_thick_by_direct_absorption_percent": 0.0}, "structure": {"cell": {"a": 15.182, "b": 8.879, "c": 8.284, "beta": 117.45}, "sites": [["Li", "4a", 0, 0.1007, 0], ["Ba", "4a", 0.1577, 0.379, 0.4544], ["B", "4a", 0.1973, 0.042, 0.8814], ["B", "4a", 0.3281, 0.315, 0.9048], ["B", "4a", 0.417, 0.0003, 0.98], ["S", "4a", 0.0209, 0.3819, 0.0247], ["S", "4a", 0.0822, 0.0375, 0.3443], ["S", "4a", 0.2061, 0.2466, 0.8654], ["S", "4a", 0.2982, 0.0888, 0.4245], ["S", "4a", 0.3279, 0.4921, 0.3475], ["S", "4a", 0.4404, 0.202, 0.9879]], "relaxed_in": "r²SCAN", "starting_structure": "a measured one from the Crystallography Open Database"}, "ground_state": {"method": "r²SCAN", "program": "dft", "energy_above_hull_meV_per_atom": 0, "magnetic_order": "none"}, "notes_on_the_results": {"notes": ["Every transition is moved up by 0.70 eV, which makes the least direct gap 3.95 eV, as in HSE06. The band gap in HSE06 is 3.84 eV, and without phonons nothing is absorbed between the two.", "The transition across r²SCAN's least direct gap, at a point near k = (0.46, 0.37, −0.27), is weak: its Kane energy 2|p|²/m is 0.03 eV, as a mean over polarisations. The first transition at that point whose mean Kane energy is 1 eV or more lies 0.68 eV higher.", "Some polarisation reaches 1 per μm at 3.96 eV, and at 4.07 eV all of them do, a spread of 0.11 eV. The first polarisation lies along b and the last at 16° from a, 90° apart.", "Up to 11 eV, the mean ε₂, smoothed, has peaks of 6.6 at 4.8 eV and 6.3 at 8.1 eV."]}, "run_times": {"this_property": ["HSE06 single point with band energies (22 atoms, 16 k-points, bands at 6 k-points): 47 s on 16 vCPUs (AMD EPYC).", "r²SCAN single point with independent-particle optics, 2 runs (22 atoms, 32 k-points): 44 s (1 k-point for the optics, 52 empty bands) and 14 min (103 empty bands) on 4 vCPUs (AMD EPYC).", "Together these used 73 vCPU-minutes."]}}